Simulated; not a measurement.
{"step": "MoCl5* → MoCl4* + Cl*", "covered_by": "CO*, 12 in the cell, or 10.7 a nm²", "face": "Mo(110)", "about": "Part of a network of reactions for the thermal atomic layer deposition of Mo on itself. The slab was cut from the crystal at rev-vdW-DF2's lattice (a = 3.149 Å), and is 6.7 Å thick, with its lowest 50% of atoms held. In rev-vdW-DF2's tests of this slab with Cl, CO and an adatom, a finer k-mesh than the energies' moved an energy of adsorption by up to 0.03 eV (1.5%), a wider cell (where the site was the same) by 0.02 eV (0.8%), and more held layers by 0.02 eV (0.9%), where the percentages are of those energies' mean size. ", "method": "Plane-wave PAW DFT in our DFT code. rev-vdW-DF2 made the structures and vibrations, from starts that learned potentials proposed, and r²SCAN+rVV10, optB88-vdW and RPBE are single points on those structures. optB88-vdW is close kin to rev-vdW-DF2, so their agreement shows little. RPBE has no dispersion, so it binds large fragments too weakly, to the slab and to each other. A star marks what is adsorbed. Energies are electronic, with no zero-point energy unless they say so. PET-MAD ran with D3 dispersion. The slab is Mo64, with its lowest 32 atoms held, in a cell of 1.12 nm² by 25 Å, with a dipole correction. Its k-mesh is 2×2 shifted for structures and 3×3 for energies, which are extrapolated from a Gaussian smearing of 0.2 eV. Each energy had a search for lower electronic states. rev-vdW-DF2's also tested for a magnet, and the other methods have spin only where it found one. In a bond or a structure the slab's atoms are marked (s) and the layer's (l), and z is from the slab's highest atom under the layer alone. Atoms count as bonded within 1.22 times the sum of their covalent radii plus 0.1 Å, and hollows of different stacking aren't told apart. Wavenumbers are with the slab held still, so by the reduced mass the stretch of a bond to one of its atoms is too low, by up to about half where that atom is much the lighter. The layer is held still too, so the stretch of a heavy atom's bond to one of its light atoms can be several times too low. The layer's copies are spectators, and whatever the equation names is added to them. Every structure has that same count, which stay whole on the slab but are arranged anew, and its energy is taken against the layer alone, as its own search arranged it, which needn't be the lowest way. What is added can squeeze the spectators into the rest of a small cell, which can cost more than on a wide face at this coverage. Only a metal atom that is added, bare or in a complex, may bond to spectators, and not if one of its ligands is their like. Any other bond to one counts as another species, and so as another step. Whether such a layer would form, or last at a process's temperature, isn't tested here. Each reactant and product is at its lowest found, in a cell of its own with the whole layer. But MoCl5* was sought by landing the free molecule, so a lower form may lie behind a barrier. A path may pass through such a form, and the values still count from the given one.", "the_layer_alone_in_rev-vdW-DF2": {"copies_by_their_bonds": {"C to 1 Mo": 8, "C to 3 Mo": 4}}, "search": "The learned potential PET-MAD began 18 scans and 40 guesses with the bonds half made, tried tops in 80 further arrangements of the spectators, and refined the lowest. DFT tried 3 of its lowest paths, and a lower one may exist. Moves between sites, of the spectators too, are taken to be faster than the step.", "known_errors": ["Against 15 barriers of small molecules on Ru, Rh, Ir and NiAl, derived from measurements (three are those of functionals that match molecular beams, one of them RPBE), the mean absolute error was 0.41 eV (46% of the mean size) in rev-vdW-DF2, 0.50 (55%) in r²SCAN+rVV10, 0.35 (39%) in optB88-vdW and 0.16 (18%) in RPBE. On average rev-vdW-DF2 put the 7 from the gas 0.56 eV (77%) too low, the 5 splittings on the surface 0.29 eV (31%) too low and the 3 recombinations 0.28 eV (22%) too high. In rev-vdW-DF2, 29 differences between them of over 0.2 eV (0.87 on average) were 58% off, and 86% had the right sign. So rev-vdW-DF2 missed our pass mark (0.2 eV and 25%, with differences under 50% off and 85% right in sign). RPBE met it. Trends between faces are barely tested. No measured case had a halogen, a precursor or a large ligand, or was on Mo or a silicide.", "In all 26 whole reactions that were checked against tabulated enthalpies (of metal halides, carbonyls and RuO₄), all four methods put the way from the gaseous precursor to the film too far uphill, by a mean 1.6 to 1.9 eV a molecule (47% to 57% of the mean size). Their spread doesn't show this error, and how it's shared among the steps is unknown.", "That check is of clean faces. Among spectators only two values were checked, water's binding among O on Ru and CO's barrier to burning among O on Rh (with 0.44 of a layer, against the measured 0.5), and the mean absolute error was 0.18 eV (20% of the mean size) in rev-vdW-DF2, 0.33 (37%) in r²SCAN+rVV10, 0.18 (21%) in optB88-vdW and 0.27 (30%) in RPBE. These are too few for a pass.", "A lower arrangement may exist. A fragment that is no step's reactant has seldom had such a start.", "Of 161 random states and tops on covered faces, a search twice as long from another seed found one lower by over 0.1 eV for 29 (18%), by 1.12 eV at most, and only a higher one for 25. It found one for 1 of the 2 that had none.", "In 14 random cases with no spin in the narrower cells, VASP's r²SCAN+rVV10 gave the saddles' heights over their two ends within 0.008 eV of this program's on average (1.0% of their mean size), and 0.04 eV at worst."], "outcome": "On the lowest proposed path DFT found no saddle, and its start relaxed straight to the products. The top is no stationary point: DFT relaxed it with its reacting coordinates held where PET-MAD's path was highest, and with springs on any other bond within the adsorbate that was about to part.", "in_rev-vdW-DF2": {"apart": {"MoCl5*": "it lies clear of the slab", "MoCl4*": "Cl to 3 Mo; Mo to a spectator's O (×2)"}, "along_the_path": {"top": {"eV_against_the_top_on_the_structures_mesh": 0.0, "parting_Mo1–Cl3_Å": 2.86, "bonded": "Cl to 3 Mo; Cl to 2 Mo; Mo to a spectator's O"}, "after": {"eV_against_the_top_on_the_structures_mesh": -0.87, "parting_Mo1–Cl3_Å": 4.29, "bonded": "Cl to 3 Mo; Cl to 2 Mo; Mo to a spectator's O (×2)"}}, "at_the_top": {"bonds_to_the_slab_Å": {"Cl3–Mo(s)": [2.46, 2.51, 2.73], "Cl5–Mo(s)": [2.44, 2.57]}, "own_bonds_Å": {"Mo1–Cl2": 2.23, "Mo1–Cl3": 2.86, "Mo1–Cl4": 2.23, "Mo1–Cl6": 2.25}, "bader_charge_e": -0.19, "bader_charges_e": {"Mo1": 1.91, "Cl2": -0.33, "Cl3": -0.55, "Cl4": -0.34, "Cl5": -0.51, "Cl6": -0.37}, "work_function_eV": {"the_layer_alone": 6.63, "with_it": 6.09}, "moment_of_the_cell_μB": 1.19, "wavenumbers_cm-1": "32i 45 57 93 106 116 129 132 140 186 205 221 231 265 280 402 410 415", "to_the_nearest_spectators_Å": ["Mo1–O(l) 1.90", "Mo1–O(l) 2.73", "Cl5–C(l) 2.92"], "structure_Å": "Mo1 0.00 0.00 4.12; Cl2 -1.06 1.37 5.52; Cl3 -0.67 -1.66 1.89; Cl4 1.98 0.09 5.15; Cl5 2.39 -1.15 2.10; Cl6 -0.64 -1.98 4.96; Mo(s) -2.34 -2.51 -0.10; Mo(s) 0.41 -2.61 -0.11; Mo(s) -0.62 -0.06 -0.04; Mo(s) 3.14 -2.52 0.06; Mo(s) 2.13 0.03 -0.02; O(l) 0.26 1.12 2.61; O(l) -2.46 0.36 2.97; C(l) 4.34 -3.29 1.67"}}, "notes": ["MoCl5* is bound differently on the clean face (Mo to 4 Mo; Cl to 3 Mo (×4)), so the two faces' values are of unlike states.", "MoCl4* is bound differently on the clean face (Mo to 4 Mo; Cl to 1 Mo (×2); Cl to 3 Mo (×2)), so the two faces' values are of unlike states.", "The clean face's top is no saddle.", "The two faces' tops are bound in unlike ways, so their difference includes a change of path.", "Where a top lies below the reactants or the products, the barrier is only the rise to the higher of those.", "In RPBE the reactant lies above the free molecule at this structure, so barriers and rates from that state mean little there."], "doubts": ["The barrier to getting through the layer from the gas has no estimate here, and may be what limits this step.", "Some of these results are doubtful; see the notes after them."], "notes_on_the_results": {"doubts": ["In rev-vdW-DF2 3 of 4 starts of MoCl5* didn't stay as they were. The lowest of those became MoCl3* + 2 Cl*, 2.40 eV below the given state, which may be short-lived.", "On PET-MAD 8 of 56 starts of MoCl5* broke up, so it may split where it reaches the slab, as most of those starts put it in a ready hole in the layer. Its state is only the lowest that stayed whole.", "In rev-vdW-DF2 2 of 4 starts of MoCl5* on the clean face didn't stay as they were. The lowest of those became MoCl* + 4 Cl*, 1.61 eV below the given state, which may be short-lived.", "On PET-MAD 62 of 64 starts of MoCl5* on the clean face broke up, so it may split as it lands. Its state is only the lowest that stayed whole.", "On PET-MAD 10 of 56 starts of MoCl4* broke up, so it may split where it reaches the slab, as most of those starts put it in a ready hole in the layer. Its state is only the lowest that stayed whole.", "In MoCl4* one Mo–Cl bond is 2.87 Å, against another's 2.23, so that ligand has nearly left.", "In rev-vdW-DF2 4 of 5 starts of MoCl4* on the clean face didn't stay as they were. The lowest of those became MoCl2* + 2 Cl*, 0.98 eV below the given state, which may be short-lived.", "On PET-MAD 63 of 64 starts of MoCl4* on the clean face broke up, so it may split as it lands. Its state is only the lowest that stayed whole."]}, "run_times": ["a search for a fragment's layers with the learned potential PET-MAD (104 atoms): 2,762 s on 16 vCPUs (AMD EPYC).", "anneals by molecular dynamics, and relaxations with a learned potential, and not DFT (88 atoms): 91 s on one shared H100.", "relaxations with a learned potential, and not DFT (88 atoms): 1 s on one shared H100.", "rev-vdW-DF2 relaxation of a slab in our DFT code, 4 runs (88 atoms): 81 to 189 s each on 16 vCPUs (AMD EPYC).", "rev-vdW-DF2 single point on a slab in our DFT code, with a search for lower electronic states, 4 runs (88 to 94 atoms): 43 to 758 s each on 16 vCPUs (AMD EPYC, Intel Xeon).", "a search for a fragment's poses with the learned potential PET-MAD (70 atoms): 334 s on 16 vCPUs (AMD EPYC).", "a search for a step's saddles with the learned potential PET-MAD, 2 runs (70 to 94 atoms): 656 to 1,945 s each on 16 vCPUs (AMD EPYC).", "a search for a fragment's poses among spectators with the learned potential PET-MAD (94 atoms): 411 s on 16 vCPUs (AMD EPYC).", "rev-vdW-DF2 search for a saddle and its ends in our DFT code, with the learned potential PET-MAD choosing the steps (94 atoms): 6,118 s on 16 vCPUs (Intel Xeon).", "r²SCAN+rVV10 single point on a slab in our DFT code, with a search for lower electronic states, 2 runs (88 to 94 atoms): 214 to 817 s each on 16 vCPUs (AMD EPYC, Intel Xeon).", "optB88-vdW single point on a slab in our DFT code, with a search for lower electronic states, 2 runs (88 to 94 atoms): 65 to 475 s each on 16 vCPUs (AMD EPYC, Intel Xeon).", "RPBE single point on a slab in our DFT code, with a search for lower electronic states, 2 runs (88 to 94 atoms): 53 to 225 s each on 16 vCPUs (AMD EPYC).", "rev-vdW-DF2 force constants of an adsorbate by finite differences in our DFT code (94 atoms): 1,077 s on 16 vCPUs (AMD EPYC)."]}